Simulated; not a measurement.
{"formula": "C6H6N4S4", "space_group": "C2/c", "property": "relaxed structure and formation energy", "method": {"name": "r²SCAN+rVV10", "program": "dft", "known_error": "On molecular and organic crystals with hydrogen in our tests, none with a Hubbard U, it put 14 formation energies 0.1 eV per atom below their measured enthalpies, and made volumes 5% too small, on average. Its competing phases and elements may have used any of our builds. Put on one zero, their energies agreed within 0.13 meV per atom in nine of ten, but about one magnetic run in fifty ended in another state."}, "notes": ["The hull is built from a list of measured and predicted phases of these elements, in the same method. Most of those were relaxed by a learned potential and then loosely by DFT, which in a few left the potential's cell as it was.", "The formation energy leaves out zero-point energy, which matters with so much hydrogen.", "The cohesive energy is relative to free atoms, and not to free molecules.", "An organic compound can lie far above the hull and still keep, since its bonds change only over high barriers.", "The groups are judged by their atoms' distances, and leave out bonds to metals.", "A label such as C1 counts that element's sites, in the structure's order.", "The formation energy is relative to graphite, H₂ molecules, N₂ molecules and orthorhombic S₈.", "Our list of phases has no other structure of this formula, so none was compared.", "In a crystal of molecules, the gap in r²SCAN+rVV10 was typically 35 to 45% narrower than by G₀W₀ in our tests."], "structure": {"cell": {"a": 8.252, "b": 6.908, "c": 17.626, "beta": 100.32}, "sites": [["C", "8f", 0.0265, 0.2084, 0.0431], ["C", "8f", 0.0713, 0.3903, 0.086], ["C", "8f", 0.1017, 0.3291, 0.6653], ["H", "8f", 0.0262, 0.0878, 0.0831], ["H", "8f", 0.0971, 0.2156, 0.4913], ["H", "8f", 0.1159, 0.1797, 0.0058], ["N", "8f", 0.208, 0.484, 0.0847], ["N", "8f", 0.2268, 0.3555, 0.6305], ["S", "8f", 0.0511, 0.4989, 0.3552], ["S", "8f", 0.1127, 0.1429, 0.7343]], "relaxed_in": "r²SCAN+rVV10", "before_relaxation": {"source": "a measured one from the Crystallography Open Database", "space_group": "C2/c", "cell": {"a": 8.565, "b": 6.921, "c": 18.269, "beta": 98.07}, "sites": [["C", "8f", 0.0333, 0.2093, 0.0458], ["C", "8f", 0.0768, 0.3896, 0.0889], ["C", "8f", 0.1028, 0.338, 0.6677], ["H", "8f", 0.0225, 0.1047, 0.0792], ["H", "8f", 0.0649, 0.2286, 0.4858], ["H", "8f", 0.1142, 0.1787, 0.0163], ["N", "8f", 0.2063, 0.482, 0.0865], ["N", "8f", 0.222, 0.3574, 0.6326], ["S", "8f", 0.0405, 0.4894, 0.3512], ["S", "8f", 0.1098, 0.155, 0.7353]]}}, "values": {"formation_energy_eV_per_atom": 0.11, "energy_above_hull_meV_per_atom": 284, "cohesive_energy_eV_per_atom": 4.48, "band_gap_eV": 3.48, "gap_is_direct": false, "least_direct_gap_eV": 3.52, "density_g_per_cm3": 1.76, "volume_Å3_per_atom": 12.36, "magnetic_order": "none", "covalent_groups_of_non_metals_per_formula_unit": {"C6H6N4S4": 1}, "dimensions_of_bonding": 0, "is_polar": false, "nearest_neighbours_Å": {"C–H": 1.09, "C–N": 1.3, "C–S": 1.72}, "neighbours": {"C1": "3 H at 1.09 Å and 1 C at 1.48 Å", "C2": "1 N at 1.30 Å, 1 C at 1.48 Å (N–C–C 123°) and 1 S at 1.74 Å", "C3": "1 N at 1.30 Å and 2 S at 1.72 and 1.76 Å", "H1, H2 and H3": "1 C at 1.09 Å", "N1 and N2": "1 C at 1.30 Å and 1 N at 1.36 Å (C–N–N 112 to 114°)", "S1": "2 C at 1.72 and 1.74 Å (87° apart)", "S2": "1 C at 1.76 Å and 1 S at 2.03 Å (C–S–S 105°)"}, "lowest_mixture_of_other_formulas": [{"formula": "(NH4)2S5", "space_group": "P2_1/c", "share_of_atoms": 0.562, "formation_energy_eV_per_atom": -0.3, "structure_is_from": "the Materials Project"}, {"formula": "C", "share_of_atoms": 0.3}, {"formula": "N2", "space_group": "P4_2/mnm", "share_of_atoms": 0.125, "formation_energy_eV_per_atom": -0.047, "structure_is_from": "the Materials Project"}, {"formula": "S", "share_of_atoms": 0.013}], "energy_above_that_mixture_meV_per_atom": 284}, "measured": ["Measured at an unlisted temperature: a = 8.565 Å, b = 6.921 Å, c = 18.269 Å and β = 98.07° (Song et al., Acta Crystallographica E, 2002; COD 2201679). The relaxed volume is 7.8% smaller. In the measured cell, the relaxed fractional coordinates put every atom but H within 0.13 Å of its measured place, and every H within 0.30 Å. A measured place of H is often rough, above all where it was found with X-rays, which hardly see H and put it too near the atom that it is bonded to.", "Measured: volume 13.40 Å³/atom (293 K, diffraction)."], "notes_on_the_results": {"notes": ["DFT reaches this structure both by itself and after a learned potential has taken the relaxation's first steps. No distortion of lower symmetry was looked for, except any that an order of spins or orbitals brings, so the crystal may be unstable against one.", "Its volume ends 8% smaller than in the measured structure from which it began. The calculation leaves out thermal and zero-point expansion.", "The strongest bonds, judged by their lengths, form separate C₆H₆N₄S₄ groups, and the shortest contact between those is H–H at 2.46 Å. Between atoms other than H it is N–S at 3.04 Å.", "No moments survive from a start with parallel spins.", "The band gap is indirect, from a point near k = (0, 0.6, 0) to the zone-boundary point k = (1, 0, 0). The least direct gap lies at the zone-boundary point k = (1, 0, 0). Here k is in the reciprocal axes of the conventional cell."]}, "run_times": {"relaxation_and_ground_state": ["The learned potential PET-MAD, first guess at the structure, which DFT may not use (40 atoms): 17 s on 4 vCPUs (Intel Xeon).", "r²SCAN+rVV10 single point, 2 runs (40 atoms, 16 k-points, spin-polarised): 9 s each on 16 vCPUs (AMD EPYC).", "r²SCAN+rVV10 relaxation, 4 runs (40 atoms): from 8 s (24 k-points, 2 steps) to 23 s (16 k-points, 15 steps) on 16 vCPUs (AMD EPYC), summing to 57 s.", "r²SCAN+rVV10 single point with band energies, 2 runs (40 atoms, 24 k-points): 8 s (bands at 13 k-points) and 13 s (bands at 50 k-points) on 16 vCPUs (AMD EPYC).", "Together these used 27 vCPU-minutes."]}}